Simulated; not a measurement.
{"material": "Cr on InAlP₂(001)", "family": "semiconductors under one contact", "design": {"semiconductor": "InAlP2", "face": "(001)", "contact": "Cr"}, "name": "Cr on InAlP₂(001)", "semiconductor": "InAlP2", "semiconductor_face": "(001)", "contact": "Cr", "contact_structure": "bcc", "contact_space_group": "Im-3m", "spin": "none, so any magnetic order is left out", "terminating_element": null, "segregated_element": null, "method": "Periodic cells of alternating semiconductor and contact, each with two interfaces and its own orientation of the contact, which takes the strain. The learned potential PET-MAD chose each cell's endings and arrangement. Our DFT code then relaxed all but the semiconductor's middle in r²SCAN (PAW, 480 eV). A barrier joins r²SCAN's Fermi level to the bulk's HSE06 band edges through the electrostatic potential in that middle, with spin–orbit coupling in the valence edge. It and the interface energy are means of the cell's two interfaces. The interface energy is against the bulk semiconductor and the strained contact, whose strain energy is the learned potential's, at the chemical potentials given, which are in the middle of any range that is left free, and against the pure element for any added atoms. That with no reservoir has each cell at the potentials that favour it least, of those that the two crystals allow with the difference between the two mixed elements held as given. A relaxation has settled once its forces are under 0.12 eV/Å and the next step promises under 0.03 eV, or once they are under 0.35 eV/Å and two steps have gained under 0.03 eV.", "check_against_measurements": {"summary": "The calculated electron barriers were compared with 84 published values, for cleanly laid metals and a few silicides on 16 semiconductors, and their difference between two semiconductors under one contact was 0.42 eV off (root mean square), or 0.38 eV without two partly finished cases. Diamond, SiC, GaN and ZnO were then set aside, as their barriers had been 0.6 to 1.2 eV off in separate checks of changing the contact, and on the other eleven it was 0.30 eV off, against 0.58 eV for predicting none, with barriers that were 0.16 eV too low on average, and nearly 0.4 eV on ZnS, ZnTe and CdTe. The difference between two contacts on one III–V crystal was worse than predicting none, and so was that between two nitrides or other such compounds on Si or Ge. On Ge, counting a later comparison, six of the seven contacts that were calculated under 0.35 eV measure 0.49 to 0.60. The ordered alloys, InAs, GaSb, AlSb, AlP, BP, BAs, BeTe, CdSe, the polar faces of CdS, compound contacts on any of these but Si and Ge, hole barriers, interface energies and the effect of changing the face are unchecked.", "properties": {"electron barrier": {"bar": "missed, with an error in a change of 0.42 eV, against a bar of 0.40 and 1.50 for predicting no change, once two partly finished cases are counted", "least_change_taken_as_resolved": "0.45 eV"}}, "failed": {"a barrier's change between two contacts on one III–V crystal": "an error in a change of 0.22 eV, against a bar of 0.40 and 0.17 for predicting no change", "a barrier's change between two nitrides or other such compounds on Si or Ge": "an error in a change of 0.36 eV, against a bar of 0.40 and 0.26 for predicting no change"}}, "notes": ["every interface is clean and at 0 K; the search lets the outer 3 to 4 Å of each crystal mix, which for a reactive metal can take up most or all of the contact, as that may be only 11 Å thick", "the search is short and can miss the lowest arrangement, and the barriers have no image lowering or band bending", "the k-mesh is shifted to leave out the zone's centre, so states at a band's very edge aren't sampled; a negative barrier means that the Fermi level lies in the band, and its size is rough", "VASP supplied the band edges' small steps from the k-mesh to the true extrema, and the spin–orbit shift", "the two mixed elements' chemical potentials differ as the energies of formation of InP and AlP do, or as nearly as the contact allows", "InAlP₂ is an ordered crystal, which stands for the alloy with equal parts"], "caution": "Some of these results are doubtful; see the notes after them.", "electron_barrier_eV": 0.96, "hole_barrier_eV": 1.27, "hse06_band_gap_eV": 2.23, "interface_energy_J_per_m2": 1.04, "interface_energy_with_no_reservoir_J_per_m2": 1.34, "values_are": "means over the cells", "cells_without_a_result": 0, "barrier_standard_error_eV": 0.22, "barrier_standard_error_is": "from these cells' scatter", "chemical_potentials_against_the_elements_eV": {"In": -0.36, "Al": -1.1, "P": -0.36, "Cr": 0.0}, "cells": [{"contact_face": "(100)", "contact_strains_percent": [0.3, 0.3], "area_angstrom2": 64.4, "formula": "Al16Cr72In16P39", "electron_barrier_eV": 0.75, "hole_barrier_eV": 1.49, "interface_energy_J_per_m2": 1.02, "k_mesh": [4, 4, 1], "largest_force_eV_per_angstrom": 0.069, "relaxation_settled": true, "thickest_mixed_layer_angstrom": 0.0, "contact_atoms": 72, "contact_atoms_over_3.6_angstrom_from_the_semiconductors": 45, "structure_from_the_learned_potential": {"lattice_angstrom": [[8.024, 0.0, 0.0], [0.0, 8.024, 0.0], [0.017, 3.993, 37.044]], "species": ["Cr", "Cr", "Cr", "Cr", "Cr", "Cr", "Cr", "Cr", "Cr", "Cr", "Cr", "Cr", "Cr", "Cr", "Cr", "Cr", "Cr", "Cr", "Cr", "Cr", "Cr", "Cr", "Cr", "Cr", "P", "P", "P", "P", "P", "In", "In", "In", "In", "P", "P", "P", "P", "Al", "Al", "Al", "Al", "P", "P", "P", "P", "In", "In", "In", "In", "P", "P", "P", "P", "Al", "Al", "Al", "Al", "P", "P", "P", "P", "In", "In", "In", "In", "P", "P", "P", "P", "Al", "Al", "Al", "Al", "P", "P", "P", "P", "In", "In", "In", "In", "P", "P", "P", "P", "Al", "Al", "Al", "Al", "P", "P", "P", "P", "P", "P", "Cr", "Cr", "Cr", "Cr", "Cr", "Cr", "Cr", "Cr", "Cr", "Cr", "Cr", "Cr", "Cr", "Cr", "Cr", "Cr", "Cr", "Cr", "Cr", "Cr", "Cr", "Cr", "Cr", "Cr", "Cr", "Cr", "Cr", "Cr", "Cr", "Cr", "Cr", "Cr", "Cr", "Cr", "Cr", "Cr", "Cr", "Cr", "Cr", "Cr", "Cr", "Cr", "Cr", "Cr", "Cr", "Cr", "Cr", "Cr"], "cartesian_positions_angstrom": [[1.973, 6.022, -15.723], [3.983, 4.014, -15.72], [3.983, 0.006, -15.719], [5.993, 6.022, -15.719], [7.995, 8.025, -15.663], [5.989, 2.011, -15.658], [7.995, 4.019, -15.663], [1.977, 2.01, -15.654], [1.981, 4.018, -14.269], [1.98, 0.002, -14.268], [5.986, 0.003, -14.266], [5.985, 4.016, -14.265], [7.997, 2.01, -14.256], [3.984, 6.022, -14.267], [7.994, 6.02, -14.231], [3.982, 2.01, -14.218], [3.983, 7.994, -12.983], [3.982, 4.049, -12.984], [1.994, 6.022, -12.929], [5.983, 6.022, -12.921], [7.996, 8.012, -12.841], [7.996, 4.027, -12.842], [5.919, 2.008, -12.756], [2.057, 2.01, -12.746], [7.999, 2.008, -11.852], [2.065, 4.107, -11.712], [2.064, 7.937, -11.714], [5.894, 7.943, -11.709], [5.895, 4.1, -11.711], [6.027, 6.026, -9.892], [2.022, 6.026, -9.887], [2.092, 2.019, -9.883], [5.94, 2.016, -9.869], [0.008, 2.012, -8.333], [4.024, 6.023, -8.308], [0.009, 6.023, -8.319], [4.011, 2.012, -8.228], [8.026, 0.016, -7.017], [8.026, 4.009, -7.016], [4.014, 8.01, -6.976], [4.014, 4.037, -6.975], [6.029, -0.002, -5.709], [6.029, 4.015, -5.709], [2.001, -0.003, -5.708], [2.001, 4.015, -5.708], [6.018, 6.018, -4.14], [6.018, 2.006, -4.14], [2.006, 6.018, -4.14], [2.006, 2.006, -4.14], [0.0, 6.018, -2.588], [0.0, 2.006, -2.588], [4.012, 6.018, -2.588], [4.012, 2.006, -2.588], [0.0, 0.0, -1.294], [8.024, 4.012, -1.294], [4.012, 8.024, -1.294], [4.012, 4.012, -1.294], [6.018, 0.0, 0.0], [6.018, 4.012, 0.0], [2.006, 0.0, 0.0], [2.006, 4.012, 0.0], [6.018, 6.018, 1.552], [6.018, 2.006, 1.552], [2.006, 6.018, 1.552], [2.006, 2.006, 1.552], [0.0, 6.018, 3.104], [0.0, 2.006, 3.104], [4.012, 6.018, 3.104], [4.012, 2.006, 3.104], [0.0, 0.0, 4.398], [8.024, 4.012, 4.398], [4.012, 8.024, 4.398], [4.012, 4.012, 4.398], [6.018, -0.007, 5.702], [6.018, 4.006, 5.702], [2.006, -0.006, 5.702], [2.006, 4.005, 5.702], [6.007, 2.0, 7.245], [1.995, 6.012, 7.245], [2.012, 2.0, 7.247], [6.024, 6.012, 7.247], [8.022, 1.989, 8.795], [4.01, 6.0, 8.795], [8.023, 6.002, 8.828], [4.011, 1.99, 8.828], [0.0, 3.955, 10.122], [4.012, 7.966, 10.122], [0.001, 0.025, 10.125], [4.013, 4.037, 10.124], [2.002, 3.999, 11.601], [2.002, 8.008, 11.601], [6.014, 8.011, 11.601], [6.014, 3.996, 11.601], [8.018, 6.003, 11.909], [4.006, 1.991, 11.908], [4.008, 7.973, 12.831], [4.008, 4.03, 12.831], [8.019, 0.018, 12.832], [8.02, 3.962, 12.833], [1.986, 1.989, 12.856], [5.998, 6.001, 12.858], [2.014, 6.001, 12.86], [6.026, 1.989, 12.858], [4.004, 6.004, 14.211], [8.016, 1.992, 14.211], [1.999, 8.01, 14.26], [1.999, 3.997, 14.26], [6.011, 3.999, 14.26], [6.011, 8.008, 14.26], [8.018, 6.003, 14.302], [4.006, 1.991, 14.301], [6.012, 1.992, 15.671], [6.005, 6.003, 15.676], [2.0, 6.004, 15.676], [1.993, 1.992, 15.671], [4.003, 8.008, 15.673], [4.002, 3.999, 15.672], [8.014, 3.997, 15.677], [8.014, 8.009, 15.677], [8.014, 1.991, 17.086], [6.009, 8.008, 17.092], [8.014, 6.003, 17.101], [6.008, 3.998, 17.092], [4.002, 1.991, 17.095], [1.996, 8.008, 17.092], [4.002, 6.003, 17.087], [1.996, 3.998, 17.092], [8.013, 4.0, 18.523], [6.009, 1.991, 18.506], [8.013, 8.006, 18.523], [6.009, 6.003, 18.525], [4.001, 3.999, 18.507], [1.993, 1.991, 18.506], [4.001, 8.007, 18.508], [1.993, 6.003, 18.526], [8.012, 6.003, 19.96], [6.008, 3.998, 19.945], [8.012, 1.991, 19.948], [6.008, 8.008, 19.945], [4.001, 6.003, 19.951], [1.994, 3.998, 19.944], [4.001, 1.991, 19.938], [1.994, 8.008, 19.944]]}, "structure_relaxed_in_r2scan": {"lattice_angstrom": [[8.024, 0.0, 0.0], [0.0, 8.024, 0.0], [0.017, 3.995, 36.938]], "species": ["Cr", "Cr", "Cr", "Cr", "Cr", "Cr", "Cr", "Cr", "Cr", "Cr", "Cr", "Cr", "Cr", "Cr", "Cr", "Cr", "Cr", "Cr", "Cr", "Cr", "Cr", "Cr", "Cr", "Cr", "P", "P", "P", "P", "P", "In", "In", "In", "In", "P", "P", "P", "P", "Al", "Al", "Al", "Al", "P", "P", "P", "P", "In", "In", "In", "In", "P", "P", "P", "P", "Al", "Al", "Al", "Al", "P", "P", "P", "P", "In", "In", "In", "In", "P", "P", "P", "P", "Al", "Al", "Al", "Al", "P", "P", "P", "P", "In", "In", "In", "In", "P", "P", "P", "P", "Al", "Al", "Al", "Al", "P", "P", "P", "P", "P", "P", "Cr", "Cr", "Cr", "Cr", "Cr", "Cr", "Cr", "Cr", "Cr", "Cr", "Cr", "Cr", "Cr", "Cr", "Cr", "Cr", "Cr", "Cr", "Cr", "Cr", "Cr", "Cr", "Cr", "Cr", "Cr", "Cr", "Cr", "Cr", "Cr", "Cr", "Cr", "Cr", "Cr", "Cr", "Cr", "Cr", "Cr", "Cr", "Cr", "Cr", "Cr", "Cr", "Cr", "Cr", "Cr", "Cr", "Cr", "Cr"], "cartesian_positions_angstrom": [[1.982, 6.022, -15.669], [3.987, 4.014, -15.704], [3.988, 0.005, -15.703], [5.993, 6.022, -15.669], [8.0, 8.023, -15.666], [5.993, 2.01, -15.645], [8.0, 4.02, -15.666], [1.982, 2.01, -15.644], [1.985, 4.019, -14.279], [1.985, 0.0, -14.279], [5.991, 0.0, -14.279], [5.991, 4.019, -14.279], [8.0, 2.01, -14.195], [3.988, 6.021, -14.234], [7.999, 6.021, -14.219], [3.988, 2.009, -14.222], [3.988, 8.046, -12.976], [3.988, 3.996, -12.976], [1.961, 6.021, -12.878], [6.016, 6.021, -12.877], [8.0, 8.039, -12.831], [8.0, 4.004, -12.831], [5.974, 2.009, -12.767], [2.003, 2.009, -12.762], [8.001, 2.01, -11.731], [2.08, 4.088, -11.722], [2.08, 7.954, -11.722], [5.893, 7.957, -11.722], [5.893, 4.085, -11.724], [6.05, 6.02, -9.926], [1.982, 6.02, -9.921], [2.01, 2.008, -9.849], [5.998, 2.007, -9.843], [-0.004, 2.007, -8.243], [4.016, 6.019, -8.378], [0.002, 6.019, -8.332], [4.003, 2.007, -8.291], [8.022, -0.002, -6.988], [8.022, 4.016, -6.988], [4.01, 8.004, -7.016], [4.01, 4.033, -7.016], [6.009, -0.008, -5.699], [6.009, 4.021, -5.699], [2.012, -0.009, -5.698], [2.012, 4.021, -5.698], [6.018, 6.018, -4.14], [6.018, 2.006, -4.14], [2.006, 6.018, -4.14], [2.006, 2.006, -4.14], [0.0, 6.018, -2.588], [0.0, 2.006, -2.588], [4.012, 6.018, -2.588], [4.012, 2.006, -2.588], [0.0, 0.0, -1.294], [8.024, 4.012, -1.294], [4.012, 8.024, -1.294], [4.012, 4.012, -1.294], [6.018, 0.0, 0.0], [6.018, 4.012, 0.0], [2.006, 0.0, 0.0], [2.006, 4.012, 0.0], [6.018, 6.018, 1.552], [6.018, 2.006, 1.552], [2.006, 6.018, 1.552], [2.006, 2.006, 1.552], [0.0, 6.018, 3.104], [0.0, 2.006, 3.104], [4.012, 6.018, 3.104], [4.012, 2.006, 3.104], [0.0, 0.0, 4.398], [8.024, 4.012, 4.398], [4.012, 8.024, 4.398], [4.012, 4.012, 4.398], [6.017, -0.003, 5.71], [6.018, 4.008, 5.71], [2.006, -0.003, 5.71], [2.006, 4.008, 5.71], [6.0, 2.002, 7.273], [1.988, 6.014, 7.272], [2.02, 2.002, 7.274], [6.032, 6.014, 7.272], [8.022, 1.998, 8.817], [4.01, 6.01, 8.816], [8.022, 6.01, 8.872], [4.01, 1.998, 8.874], [-0.002, 3.945, 10.158], [4.01, 7.955, 10.158], [-0.002, 0.05, 10.159], [4.01, 4.064, 10.159], [2.001, 4.0, 11.612], [2.001, 8.011, 11.612], [6.014, 8.014, 11.612], [6.015, 3.997, 11.612], [8.018, 6.006, 11.848], [4.006, 1.994, 11.847], [4.006, 7.987, 12.806], [4.006, 4.024, 12.806], [8.018, 0.012, 12.81], [8.018, 3.976, 12.81], [1.981, 1.994, 12.849], [5.992, 6.006, 12.848], [2.019, 6.006, 12.849], [6.031, 1.994, 12.85], [4.006, 6.005, 14.224], [8.018, 1.994, 14.225], [2.0, 8.011, 14.24], [2.0, 4.0, 14.24], [6.012, 4.0, 14.24], [6.012, 8.01, 14.24], [8.017, 6.005, 14.255], [4.006, 1.993, 14.252], [6.014, 1.993, 15.649], [6.008, 6.005, 15.648], [2.002, 6.005, 15.648], [1.997, 1.993, 15.649], [4.005, 8.009, 15.629], [4.005, 4.001, 15.629], [8.017, 3.998, 15.632], [8.017, 8.012, 15.632], [8.017, 1.993, 17.048], [6.011, 8.011, 17.044], [8.017, 6.005, 17.056], [6.011, 3.999, 17.044], [4.005, 1.993, 17.046], [2.0, 8.011, 17.044], [4.005, 6.005, 17.048], [1.999, 3.998, 17.044], [8.017, 4.0, 18.453], [6.014, 1.993, 18.459], [8.017, 8.009, 18.453], [6.012, 6.004, 18.466], [4.005, 4.0, 18.437], [1.996, 1.993, 18.459], [4.005, 8.009, 18.437], [1.998, 6.004, 18.466], [8.017, 6.004, 19.897], [6.015, 3.999, 19.868], [8.017, 1.993, 19.885], [6.015, 8.009, 19.868], [4.005, 6.004, 19.882], [1.995, 3.999, 19.868], [4.005, 1.992, 19.875], [1.995, 8.01, 19.868]]}}, {"contact_face": "(100)", "contact_strains_percent": [0.3, 0.3], "area_angstrom2": 80.5, "formula": "Al20Cr90In20P48", "electron_barrier_eV": 1.18, "hole_barrier_eV": 1.05, "interface_energy_J_per_m2": 1.05, "k_mesh": [4, 4, 1], "largest_force_eV_per_angstrom": 0.064, "relaxation_settled": true, "thickest_mixed_layer_angstrom": 0.6, "contact_atoms": 90, "contact_atoms_over_3.6_angstrom_from_the_semiconductors": 50, "structure_from_the_learned_potential": {"lattice_angstrom": [[4.012, 8.024, 0.0], [-8.024, 4.012, 0.0], [2.513, 2.619, 36.521]], "species": ["Cr", "Cr", "Cr", "Cr", "Cr", "Cr", "Cr", "Cr", "Cr", "Cr", "Cr", "Cr", "Cr", "Cr", "Cr", "Cr", "Cr", "Cr", "Cr", "Cr", "P", "Cr", "Cr", "Cr", "Cr", "Cr", "Cr", "Cr", "Cr", "Cr", "P", "P", "P", "P", "P", "P", "In", "In", "In", "In", "In", "P", "P", "P", "P", "P", "Al", "Al", "Al", "Al", "Al", "P", "P", "P", "P", "P", "In", "In", "In", "In", "In", "P", "P", "P", "P", "P", "Al", "Al", "Al", "Al", "Al", "P", "P", "P", "P", "P", "In", "In", "In", "In", "In", "P", "P", "P", "P", "P", "Al", "Al", "Al", "Al", "Al", "P", "P", "P", "P", "P", "In", "In", "In", "In", "In", "P", "P", "P", "P", "P", "Al", "Al", "Al", "Al", "Al", "Cr", "P", "P", "P", "P", "P", "P", "Cr", "Cr", "Cr", "Cr", "Cr", "Cr", "Cr", "Cr", "Cr", "Cr", "Cr", "Cr", "Cr", "Cr", "Cr", "Cr", "Cr", "Cr", "Cr", "Cr", "Cr", "Cr", "Cr", "Cr", "Cr", "Cr", "Cr", "Cr", "Cr", "Cr", "Cr", "Cr", "Cr", "Cr", "Cr", "Cr", "Cr", "Cr", "Cr", "Cr", "Cr", "Cr", "Cr", "Cr", "Cr", "Cr", "Cr", "Cr", "Cr", "Cr", "Cr", "Cr", "Cr", "Cr", "Cr", "Cr", "Cr", "Cr", "Cr", "Cr"], "cartesian_positions_angstrom": [[-0.26, 1.287, -15.462], [0.522, 6.893, -15.464], [0.131, 4.09, -15.445], [-2.288, 7.298, -15.441], [-4.685, 10.517, -15.43], [-3.076, 1.674, -15.42], [-5.472, 4.892, -15.423], [-2.674, 4.484, -15.411], [-1.876, 10.108, -15.404], [-5.088, 7.707, -15.404], [-3.878, 6.097, -14.065], [1.743, 5.299, -14.065], [-1.48, 2.88, -14.051], [-1.078, 5.696, -14.05], [-6.683, 6.494, -14.045], [-3.504, 8.905, -14.023], [-4.259, 3.286, -14.017], [2.141, 8.101, -14.009], [-0.654, 8.481, -14.011], [-7.103, 3.71, -14.003], [0.13, 4.093, -12.764], [-0.276, 1.345, -12.671], [0.556, 6.804, -12.669], [-2.296, 7.299, -12.663], [-5.458, 4.907, -12.625], [-4.666, 10.538, -12.607], [-3.081, 1.648, -12.593], [-1.871, 10.107, -12.476], [-2.432, 4.454, -12.458], [-5.378, 7.747, -12.394], [-3.872, 6.116, -11.69], [-4.206, 3.323, -11.577], [-3.568, 8.861, -11.576], [2.134, 8.084, -11.516], [-0.655, 8.342, -11.513], [-7.09, 3.841, -11.462], [2.023, 5.57, -10.062], [-1.983, 2.434, -9.977], [-6.048, 6.456, -9.926], [-1.947, 5.501, -9.82], [-2.036, 10.122, -9.586], [0.071, 6.003, -8.354], [-0.008, 2.044, -8.339], [-4.021, 6.01, -8.318], [-3.915, 2.045, -8.246], [-4.152, 10.008, -8.234], [0.034, 8.018, -7.032], [-0.038, 0.021, -7.023], [0.019, 4.027, -6.987], [-3.988, 7.989, -6.978], [-4.029, 4.052, -6.963], [-6.055, 4.013, -5.706], [2.021, 4.001, -5.686], [2.002, 8.028, -5.695], [-1.998, 4.022, -5.694], [-1.967, 8.018, -5.713], [-2.006, 10.03, -4.14], [-6.018, 6.018, -4.14], [2.006, 6.018, -4.14], [-2.006, 2.006, -4.14], [-2.006, 6.018, -4.14], [0.0, 10.03, -2.588], [-4.012, 6.018, -2.588], [-4.012, 10.03, -2.588], [0.0, 2.006, -2.588], [0.0, 6.018, -2.588], [-4.012, 4.012, -1.294], [-4.012, 8.024, -1.294], [0.0, 0.0, -1.294], [0.0, 4.012, -1.294], [0.0, 8.024, -1.294], [-6.018, 4.012, 0.0], [2.006, 4.012, 0.0], [2.006, 8.024, 0.0], [-2.006, 4.012, 0.0], [-2.006, 8.024, 0.0], [-2.006, 10.03, 1.552], [-6.018, 6.018, 1.552], [2.006, 6.018, 1.552], [-2.006, 2.006, 1.552], [-2.006, 6.018, 1.552], [0.0, 10.03, 3.104], [-4.012, 6.018, 3.104], [-4.012, 10.03, 3.104], [0.0, 2.006, 3.104], [0.0, 6.018, 3.104], [-4.012, 4.012, 4.398], [-4.012, 8.024, 4.398], [0.0, 0.0, 4.398], [0.0, 4.012, 4.398], [0.0, 8.024, 4.398], [-6.025, 4.046, 5.674], [2.009, 4.016, 5.763], [2.028, 7.928, 5.714], [-1.988, 4.027, 5.684], [-2.038, 8.056, 5.655], [-1.752, 1.972, 7.158], [-2.164, 10.062, 7.193], [-2.029, 6.081, 7.204], [-5.946, 5.997, 7.31], [1.952, 5.976, 7.425], [-3.948, 1.968, 8.345], [-0.195, 5.948, 8.884], [0.141, 1.793, 8.893], [-4.025, 10.145, 8.936], [-3.981, 6.013, 8.944], [-3.682, 3.814, 9.685], [0.022, 8.124, 9.688], [-7.834, 3.95, 10.683], [0.549, 2.79, 10.964], [-4.116, 9.046, 10.997], [-1.334, 5.886, 11.178], [-4.526, 6.388, 11.268], [-2.022, 3.277, 11.334], [-1.554, 8.588, 11.39], [1.644, 8.282, 11.376], [-5.208, 3.539, 11.414], [1.066, 5.41, 11.488], [-3.782, 1.898, 12.472], [-3.406, 4.751, 12.533], [-6.202, 5.19, 12.548], [-0.128, 7.095, 12.578], [2.67, 6.67, 12.594], [-5.761, 7.866, 12.594], [-0.979, 1.557, 12.608], [-2.597, 10.295, 12.617], [-2.964, 7.384, 12.646], [-0.576, 4.376, 12.697], [-7.779, 3.899, 13.946], [-4.985, 3.504, 13.943], [-1.344, 8.716, 13.957], [-2.185, 3.107, 13.96], [-4.164, 9.082, 13.971], [1.474, 8.335, 13.972], [0.648, 2.702, 13.985], [-4.587, 6.292, 13.999], [1.084, 5.509, 14.016], [-1.775, 5.909, 14.028], [-3.776, 1.9, 15.363], [-6.19, 5.104, 15.393], [-3.381, 4.701, 15.4], [-0.151, 7.116, 15.407], [-0.973, 1.486, 15.409], [2.659, 6.705, 15.412], [-2.567, 10.32, 15.412], [-5.771, 7.908, 15.418], [-2.966, 7.51, 15.429], [-0.562, 4.293, 15.446], [1.045, 5.505, 16.822], [0.636, 2.695, 16.825], [-7.784, 3.9, 16.798], [-4.169, 9.114, 16.813], [-1.766, 5.906, 16.836], [-2.173, 3.098, 16.81], [1.444, 8.317, 16.807], [-4.577, 6.302, 16.827], [-4.98, 3.494, 16.801], [-1.363, 8.715, 16.803], [-0.162, 7.11, 18.249], [-0.566, 4.303, 18.26], [-0.968, 1.492, 18.237], [2.646, 6.708, 18.248], [-2.969, 7.509, 18.257], [-3.375, 4.701, 18.253], [-3.775, 1.895, 18.234], [-5.779, 7.911, 18.244], [-6.182, 5.1, 18.246], [-2.568, 10.318, 18.251], [-1.367, 8.715, 19.657], [-1.766, 5.903, 19.678], [-2.176, 3.096, 19.676], [1.438, 8.316, 19.653], [-4.172, 9.113, 19.656], [-4.572, 6.309, 19.683], [-4.981, 3.503, 19.667], [1.041, 5.501, 19.656], [0.638, 2.696, 19.681], [-7.786, 3.903, 19.644]]}, "structure_relaxed_in_r2scan": {"lattice_angstrom": [[4.012, 8.024, 0.0], [-8.024, 4.012, 0.0], [2.4, 2.647, 36.51]], "species": ["Cr", "Cr", "Cr", "Cr", "Cr", "Cr", "Cr", "Cr", "Cr", "Cr", "Cr", "Cr", "Cr", "Cr", "Cr", "Cr", "Cr", "Cr", "Cr", "Cr", "P", "Cr", "Cr", "Cr", "Cr", "Cr", "Cr", "Cr", "Cr", "Cr", "P", "P", "P", "P", "P", "P", "In", "In", "In", "In", "In", "P", "P", "P", "P", "P", "Al", "Al", "Al", "Al", "Al", "P", "P", "P", "P", "P", "In", "In", "In", "In", "In", "P", "P", "P", "P", "P", "Al", "Al", "Al", "Al", "Al", "P", "P", "P", "P", "P", "In", "In", "In", "In", "In", "P", "P", "P", "P", "P", "Al", "Al", "Al", "Al", "Al", "P", "P", "P", "P", "P", "In", "In", "In", "In", "In", "P", "P", "P", "P", "P", "Al", "Al", "Al", "Al", "Al", "Cr", "P", "P", "P", "P", "P", "P", "Cr", "Cr", "Cr", "Cr", "Cr", "Cr", "Cr", "Cr", "Cr", "Cr", "Cr", "Cr", "Cr", "Cr", "Cr", "Cr", "Cr", "Cr", "Cr", "Cr", "Cr", "Cr", "Cr", "Cr", "Cr", "Cr", "Cr", "Cr", "Cr", "Cr", "Cr", "Cr", "Cr", "Cr", "Cr", "Cr", "Cr", "Cr", "Cr", "Cr", "Cr", "Cr", "Cr", "Cr", "Cr", "Cr", "Cr", "Cr", "Cr", "Cr", "Cr", "Cr", "Cr", "Cr", "Cr", "Cr", "Cr", "Cr", "Cr", "Cr"], "cartesian_positions_angstrom": [[-0.155, 1.26, -15.468], [0.649, 6.892, -15.461], [0.229, 4.075, -15.45], [-2.154, 7.287, -15.445], [-4.568, 10.494, -15.429], [-2.962, 1.676, -15.409], [-5.382, 4.882, -15.412], [-2.587, 4.487, -15.425], [-1.762, 10.084, -15.365], [-4.961, 7.684, -15.412], [-3.758, 6.085, -14.11], [1.85, 5.278, -14.122], [-1.403, 2.871, -14.055], [-0.961, 5.699, -14.091], [-6.595, 6.503, -14.063], [-3.364, 8.867, -14.031], [-4.166, 3.293, -13.966], [2.273, 8.075, -14.005], [-0.507, 8.501, -13.978], [-6.976, 3.674, -13.978], [0.15, 4.106, -12.808], [-0.138, 1.315, -12.737], [0.788, 6.739, -12.66], [-2.023, 7.233, -12.666], [-5.367, 4.937, -12.593], [-4.548, 10.48, -12.616], [-2.951, 1.638, -12.555], [-1.748, 10.071, -12.448], [-2.365, 4.479, -12.515], [-5.667, 7.899, -12.18], [-3.874, 6.386, -11.822], [-4.104, 3.328, -11.514], [-3.517, 8.686, -11.623], [2.316, 8.095, -11.46], [-0.479, 8.297, -11.432], [-6.969, 3.811, -11.428], [1.953, 5.575, -9.998], [-2.02, 2.392, -9.913], [-6.074, 6.38, -9.908], [-1.98, 5.552, -9.891], [-2.0, 10.006, -9.605], [0.01, 6.017, -8.346], [-0.031, 2.029, -8.324], [-4.031, 6.001, -8.334], [-3.934, 2.041, -8.193], [-4.141, 9.991, -8.269], [0.008, 8.007, -6.997], [-0.062, -0.008, -7.022], [-0.02, 4.031, -6.991], [-4.016, 7.983, -6.99], [-4.057, 4.059, -6.953], [-6.079, 4.017, -5.7], [1.991, 4.004, -5.693], [1.988, 8.02, -5.684], [-2.024, 4.022, -5.686], [-2.004, 8.021, -5.703], [-2.006, 10.03, -4.14], [-6.018, 6.018, -4.14], [2.006, 6.018, -4.14], [-2.006, 2.006, -4.14], [-2.006, 6.018, -4.14], [0.0, 10.03, -2.588], [-4.012, 6.018, -2.588], [-4.012, 10.03, -2.588], [0.0, 2.006, -2.588], [0.0, 6.018, -2.588], [-4.012, 4.012, -1.294], [-4.012, 8.024, -1.294], [0.0, 0.0, -1.294], [0.0, 4.012, -1.294], [0.0, 8.024, -1.294], [-6.018, 4.012, 0.0], [2.006, 4.012, 0.0], [2.006, 8.024, 0.0], [-2.006, 4.012, 0.0], [-2.006, 8.024, 0.0], [-2.006, 10.03, 1.552], [-6.018, 6.018, 1.552], [2.006, 6.018, 1.552], [-2.006, 2.006, 1.552], [-2.006, 6.018, 1.552], [0.0, 10.03, 3.104], [-4.012, 6.018, 3.104], [-4.012, 10.03, 3.104], [0.0, 2.006, 3.104], [0.0, 6.018, 3.104], [-4.012, 4.012, 4.398], [-4.012, 8.024, 4.398], [0.0, 0.0, 4.398], [0.0, 4.012, 4.398], [0.0, 8.024, 4.398], [-6.031, 4.048, 5.671], [2.007, 3.998, 5.761], [2.032, 7.938, 5.708], [-1.986, 4.042, 5.689], [-2.034, 8.047, 5.658], [-1.712, 1.98, 7.143], [-2.169, 10.06, 7.18], [-2.043, 6.082, 7.221], [-5.964, 5.978, 7.327], [2.006, 5.975, 7.395], [-3.932, 1.982, 8.302], [-0.139, 5.994, 8.855], [0.122, 1.79, 8.943], [-4.005, 10.153, 8.952], [-3.983, 5.992, 8.94], [-3.692, 3.801, 9.672], [0.008, 8.168, 9.678], [-7.835, 3.951, 10.735], [0.553, 2.772, 11.02], [-4.121, 9.105, 11.032], [-1.221, 5.914, 11.1], [-4.553, 6.413, 11.384], [-2.036, 3.328, 11.357], [-1.557, 8.584, 11.396], [1.574, 8.322, 11.431], [-5.188, 3.528, 11.424], [1.058, 5.427, 11.498], [-3.804, 1.904, 12.528], [-3.409, 4.777, 12.618], [-6.191, 5.178, 12.61], [-0.149, 7.114, 12.637], [2.63, 6.706, 12.624], [-5.782, 7.909, 12.662], [-0.994, 1.571, 12.667], [-2.596, 10.326, 12.678], [-2.979, 7.436, 12.7], [-0.591, 4.394, 12.737], [-7.788, 3.922, 13.971], [-4.992, 3.529, 13.969], [-1.363, 8.742, 13.986], [-2.195, 3.127, 13.987], [-4.185, 9.12, 14.007], [1.466, 8.355, 14.005], [0.648, 2.709, 14.018], [-4.601, 6.317, 14.028], [1.061, 5.526, 14.046], [-1.789, 5.931, 14.06], [-3.79, 1.92, 15.413], [-6.201, 5.121, 15.436], [-3.389, 4.721, 15.449], [-0.168, 7.133, 15.449], [-0.987, 1.512, 15.437], [2.647, 6.735, 15.432], [-2.579, 10.342, 15.439], [-5.78, 7.933, 15.46], [-2.976, 7.531, 15.464], [-0.574, 4.317, 15.473], [1.035, 5.53, 16.836], [0.629, 2.717, 16.844], [-7.794, 3.922, 16.807], [-4.178, 9.139, 16.83], [-1.773, 5.926, 16.851], [-2.185, 3.12, 16.824], [1.438, 8.341, 16.823], [-4.579, 6.323, 16.838], [-4.989, 3.51, 16.816], [-1.372, 8.735, 16.817], [-0.179, 7.132, 18.267], [-0.569, 4.325, 18.275], [-0.966, 1.515, 18.248], [2.637, 6.729, 18.245], [-2.989, 7.529, 18.272], [-3.377, 4.717, 18.28], [-3.775, 1.913, 18.246], [-5.789, 7.933, 18.259], [-6.184, 5.122, 18.259], [-2.571, 10.337, 18.258], [-1.372, 8.737, 19.637], [-1.77, 5.923, 19.686], [-2.183, 3.121, 19.68], [1.426, 8.341, 19.639], [-4.18, 9.126, 19.645], [-4.575, 6.329, 19.683], [-4.986, 3.524, 19.658], [1.034, 5.512, 19.648], [0.637, 2.715, 19.679], [-7.792, 3.925, 19.618]]}}], "notes_on_the_results": {"notes": ["in cells 1 and 2 the two interfaces together are rich in the semiconductor's anions, as the search could choose among a face's endings and add atoms; a real contact with fewer to draw on could have another barrier", "the search could add or remove atoms at the chemical potentials given, as if from a reservoir, and the interface energy includes what that gained; had the two crystals been their only source, with pure elements left over or the alloy's proportions shifted, the same cells would give 1.34 J/m², or less if those elements reacted in turn", "along (001) this ordered alloy is a stack of pure planes, and the search tried only three of each face's four endings, so which parent compound's layer meets the contact, and a surplus of up to a plane, may come from that limit or from only a slight preference"]}, "run_times": ["structure search with the learned potential PET-MAD, 6 runs (106 to 178 atoms): 557 to 844 s each on 16 vCPUs (AMD EPYC, Intel Xeon).", "r²SCAN relaxation in our DFT code, 2 runs (143 to 178 atoms): 193 to 731 s each on 16 vCPUs (AMD EPYC, Intel Xeon).", "r²SCAN single point in our DFT code (143 atoms): 989 s on 16 vCPUs (AMD EPYC).", "r²SCAN single point in our DFT code (178 atoms): 220 s on 60 vCPUs (Intel Xeon)."]}